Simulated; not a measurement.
{"formula": "ZrMn2", "space_group": "P6_3/mmc", "property": "phonon-limited electrical resistivity", "method": {"name": "An attempt at harmonic phonons and their coupling to each spin's electrons by linear response in PBEsol, without spin–orbit coupling", "program": "dft", "known_error": "It leaves out magnons and disorder of the spins, and in our tests it gave 0.24 to 0.79 times the measured resistivities of seven magnets that are ordered at 300 K, and Fe's current a polarisation of 21%, against 77% measured in a film (arXiv:2412.20531)."}, "notes": ["It's in PBEsol since the DFT code's linear response in r²SCAN doesn't take magnets.", "The remaining notes are on the crystal's structure and ground state.", "A non-collinear magnetic order, of which none was calculated, may be lower.", "r²SCAN can give a metal moments that are too large, or that the real one lacks, and can choose the wrong order.", "r²SCAN's large moments on Mn made several metals' volumes over 5% too large in our tests."], "caution": "The crystal's structure or ground state is in some doubt; see the notes after the results.", "values": {"resistivity_300K_microohm_cm": null}, "structure": {"cell": {"a": 5.241, "c": 8.384}, "sites": [["Zr", "4f", "1/3", "2/3", 0.069], ["Mn", "2a", 0, 0, 0], ["Mn", "6h", 0.8294, 0.6588, 0.25]], "relaxed_in": "r²SCAN", "starting_structure": "a calculated one from the Materials Project"}, "ground_state": {"method": "r²SCAN", "program": "dft", "energy_above_hull_meV_per_atom": 0, "magnetic_order": "antiferromagnetic"}, "notes_on_the_results": {"notes": ["No value is given. PBEsol loses its moments, so the response would be of another state than the ground state's. Either state may be the real one.", "The remaining notes are on the crystal's structure and ground state.", "In its magnetic order, a distortion strains the crystal by up to 1.3% and shifts atoms by up to 0.08 Å, which is averaged out in the structure that is given."]}, "run_times": {"this_property": ["PBEsol single point (24 atoms, 24 k-points, spin-polarised): 26 s on 4 vCPUs (AMD EPYC).", "PBEsol single point, 2 runs (24 atoms, 240 k-points): 22 s and 40 s (spin-polarised) on 16 vCPUs (AMD EPYC).", "PBEsol relaxation, 2 runs (24 atoms): 18 s (128 k-points, 4 steps) and 46 s (90 k-points, spin-polarised, 9 steps) on 16 vCPUs (AMD EPYC).", "Together these used 35 vCPU-minutes."]}}